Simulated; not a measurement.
{"fragment": "CH2CH2OH", "formula": "C2H5O", "covered_by": "PF3*, 3 in the cell, or 2.9 a nm²", "face": "Ru(0001)", "about": "Part of a network of reactions for the thermal atomic layer deposition of Ru on itself. The slab was cut from the crystal at rev-vdW-DF2's lattice (a = 2.711, c = 4.276 Å), and is 6.4 Å thick, with its lowest 50% of atoms held. In rev-vdW-DF2's tests of this slab with Cl, CO and an adatom, a finer k-mesh than the energies' moved an energy of adsorption by up to 0.01 eV (0.5%), a wider cell (where the site was the same) by 0.01 eV (0.6%), and more held layers by 0.07 eV (3.3%), where the percentages are of those energies' mean size.", "method": "Plane-wave PAW DFT in our DFT code. rev-vdW-DF2 made the structures and vibrations, from starts that learned potentials proposed, and r²SCAN+rVV10, optB88-vdW and RPBE are single points on those structures. optB88-vdW is close kin to rev-vdW-DF2, so their agreement shows little. RPBE has no dispersion, so it binds large fragments too weakly, to the slab and to each other. A star marks what is adsorbed. Energies are electronic, with no zero-point energy unless they say so. PET-MAD ran with D3 dispersion. The slab is Ru64, with its lowest 32 atoms held, in a cell of 1.02 nm² by 22.5 Å, with a dipole correction. Its k-mesh is 2×2 shifted for structures and 3×3 shifted for energies, which are extrapolated from a Gaussian smearing of 0.2 eV. Each energy had a search for lower electronic states. rev-vdW-DF2's also tested for a magnet, and the other methods have spin only where it found one. In a bond or a structure the slab's atoms are marked (s) and the layer's (l), and z is from the slab's highest atom under the layer alone. Atoms count as bonded within 1.22 times the sum of their covalent radii plus 0.1 Å, and hollows of different stacking aren't told apart. Wavenumbers are with the slab held still, so by the reduced mass the stretch of a bond to one of its atoms is too low, by up to about half where that atom is much the lighter. The layer is held still too, so the stretch of a heavy atom's bond to one of its light atoms can be several times too low. The layer's copies are spectators, and whatever the equation names is added to them. Every structure has that same count, which stay whole on the slab but are arranged anew, and its energy is taken against the layer alone, as its own search arranged it, which needn't be the lowest way. What is added can squeeze the spectators into the rest of a small cell, which can cost more than on a wide face at this coverage. Only a metal atom that is added, bare or in a complex, may bond to spectators, and not if one of its ligands is their like. Any other bond to one counts as another species, and so as another step. Whether such a layer would form, or last at a process's temperature, isn't tested here.", "the_layer_alone_in_rev-vdW-DF2": {"copies_by_their_bonds": {"P to 1 Ru": 3}}, "known_errors": ["Against 9 binding energies of H, O and small molecules on Ru, Rh and Ir, derived from measurements, the mean absolute error was 0.33 eV (29% of the mean size) in rev-vdW-DF2, 0.49 (43%) in r²SCAN+rVV10, 0.33 (29%) in optB88-vdW and 0.29 (25%) in RPBE. In rev-vdW-DF2, all of them were too strong. RPBE's error is mostly that of NH₃ and two alkanes, which it binds too weakly or not at all. In rev-vdW-DF2, 7 differences between them of over 0.2 eV (0.61 on average) were 25% off, and 100% had the right sign. So rev-vdW-DF2 missed our pass mark (0.2 eV and 25%, with differences under 50% off and 85% right in sign). Trends between faces are barely tested. No measured case had a halogen, a precursor or a large ligand, or was on Mo or a compound.", "That check is of clean faces. Among spectators only two values were checked, water's binding among O on Ru and CO's barrier to burning among O on Rh (with 0.44 of a layer, against the measured 0.5), and the mean absolute error was 0.18 eV (20% of the mean size) in rev-vdW-DF2, 0.33 (37%) in r²SCAN+rVV10, 0.18 (21%) in optB88-vdW and 0.27 (30%) in RPBE. These are too few for a pass.", "A lower arrangement may exist. A fragment that is no step's reactant has seldom had such a start.", "Of 161 random states and tops on covered faces, a search twice as long from another seed found one lower by over 0.1 eV for 29 (18%), by 1.12 eV at most, and only a higher one for 25. It found one for 1 of the 2 that had none.", "In 14 random cases with no spin in the narrower cells, VASP's r²SCAN+rVV10 gave the saddles' heights over their two ends within 0.008 eV of this program's on average (1.0% of their mean size), and 0.04 eV at worst."], "search": "The learned potential PET-MAD relaxed 72 starts, and then 32 changes to the lowest. Some were set aside, as it broke up (7 starts); a spectator broke up (2 starts). Another learned potential relaxed the lowest again. DFT relaxed 5 of the proposed structures.", "reaction": "2 CH4(g) + H2O(g) → CH2CH2OH* + 2.5 H2(g)", "its_energy_eV": {"covered": {"rev-vdW-DF2": 1.07, "r²SCAN+rVV10": 1.06, "optB88-vdW": 1.04, "RPBE": 2.62, "range": "1.58 eV, 109% of their mean size (0.03 eV without RPBE)", "signs": "agree"}, "clean": {"rev-vdW-DF2": 1.19, "r²SCAN+rVV10": 1.17, "optB88-vdW": 1.22, "RPBE": 2.5}}, "rise_from_the_clean_face_eV": {"rev-vdW-DF2": -0.12, "r²SCAN+rVV10": -0.12, "optB88-vdW": -0.18, "RPBE": 0.12, "range": "0.30 eV, 222% of their mean size (0.06 eV without RPBE)", "signs": "differ, but only by RPBE's"}, "in_rev-vdW-DF2": {"bonded": "C to 2 Ru; H to 1 Ru; O to 1 Ru", "bonded_on_the_clean_face": "C to 2 Ru; H to 1 Ru; O to 1 Ru", "bonds_to_the_slab_Å": {"C1–Ru(s)": [2.17, 2.47], "H3–Ru(s)": [2.01], "O7–Ru(s)": [2.22]}, "own_bonds_Å": {"C1–H2": 1.11, "C1–H3": 1.15, "C1–C4": 1.52, "C4–H5": 1.1, "C4–H6": 1.1, "C4–O7": 1.46, "O7–H8": 0.98}, "bader_charge_e": -0.17, "bader_charges_e": {"C1": -0.25, "H2": 0.04, "H3": -0.01, "C4": 0.44, "H5": 0.04, "H6": 0.04, "O7": -1.06, "H8": 0.59}, "work_function_eV": {"the_layer_alone": 5.68, "with_it": 5.07}, "wavenumbers_cm-1": "112 129 170 228 276 373 405 486 625 857 934 982 1059 1162 1202 1230 1352 1367 1438 2437 2916 2926 2974 3598", "to_the_nearest_spectators_Å": ["H8–F(l) 2.53", "H8–F(l) 2.72", "O7–P(l) 3.20"], "structure_Å": "C1 0.00 0.00 1.82; H2 0.31 -0.94 2.30; H3 -1.15 -0.09 1.86; C4 0.38 1.15 2.73; H5 -0.11 1.08 3.71; H6 1.47 1.20 2.86; O7 -0.09 2.40 2.13; H8 0.39 3.16 2.52; Ru(s) 1.06 0.11 -0.07; Ru(s) -1.58 0.11 -0.09; Ru(s) -0.22 2.51 -0.08; F(l) 2.76 3.92 3.02; F(l) -0.03 5.81 3.01; P(l) -3.29 2.49 2.18"}, "run_times": ["a search for a fragment's layers with the learned potential PET-MAD (96 atoms): 1,696 s on 16 vCPUs (AMD EPYC).", "anneals by molecular dynamics, and relaxations with a learned potential, and not DFT (76 atoms): 89 s on one shared H100.", "relaxations with a learned potential, and not DFT, 2 runs (76 to 84 atoms): 1 to 2 s each on one shared H100.", "rev-vdW-DF2 relaxation of a slab in our DFT code, 9 runs (76 to 84 atoms): 71 to 744 s each on 16 vCPUs (AMD EPYC, Intel Xeon).", "rev-vdW-DF2 single point on a slab in our DFT code, with a search for lower electronic states, 4 runs (76 to 84 atoms): 54 to 324 s each on 16 vCPUs (AMD EPYC, Intel Xeon).", "a search for a fragment's poses with the learned potential PET-MAD (72 atoms): 469 s on 16 vCPUs (AMD EPYC).", "a search for a fragment's poses among spectators with the learned potential PET-MAD (84 atoms): 577 s on 16 vCPUs (Intel Xeon).", "r²SCAN+rVV10 single point on a slab in our DFT code, with a search for lower electronic states, 2 runs (76 to 84 atoms): 126 to 208 s each on 16 vCPUs (AMD EPYC, Intel Xeon).", "optB88-vdW single point on a slab in our DFT code, with a search for lower electronic states, 2 runs (76 to 84 atoms): 47 to 56 s each on 16 vCPUs (AMD EPYC).", "RPBE single point on a slab in our DFT code, with a search for lower electronic states, 2 runs (76 to 84 atoms): 32 to 158 s each on 16 vCPUs (AMD EPYC, Intel Xeon).", "rev-vdW-DF2 force constants of an adsorbate by finite differences in our DFT code, 2 runs (84 atoms): 372 to 632 s each on 16 vCPUs (AMD EPYC, Intel Xeon)."]}